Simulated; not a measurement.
{"series": "Knocking Al, kicked with any ligands of its own, off bare Al(100), along the normal, after a modification (added F)", "what_changes": "the coverage, and with it the site", "about": "These values are gathered from the members' own records, and the series may have further members that aren't given here. A pair of members is compared in the methods that have both. The methods disagree on it if two put it in opposite orders, each by more than any stated margin, and it's otherwise too close to tell if one is within that margin. Signs are counted likewise. A percentage is null where the mean size is within the margin. Agreement between methods doesn't show that they're right.", "quantities": [{"quantity": "the least kick that takes it off, in eV", "methods_and_checks": ["Molecular dynamics in r²SCAN in VASP, on few k-points, with each threshold found to within 3%. Where surfaces are compared, each has one site, chosen for its few bonds to the host, and beside a foreign atom if any is. It needn't be the easiest site. A group's atoms all get the same velocity, and the threshold for a recoil of just one of them could be quite different. A sample was searched again in other functionals. Three thresholds in r²SCAN were checked against electron-beam damage. A threshold's largest part is the energy to free an atom, which was checked by 24 elements' cohesive energies, without zero-point or spin–orbit terms. In r²SCAN those are a mean of 0.36 eV (6%) off, and the differences between elements 0.51 eV (25%), of which 94% have the right sign. The three thresholds meet the marks that were set beforehand, but those differences miss theirs, of 20%, so a comparison between elemental solids is rough."], "members": [{"member": "none: Al from atom 64, with 8 bonds to Al", "r²SCAN": 4.33}, {"member": "1 in the cell, or 0.8 per nm²: Al from atom 72, with 9 bonds to Al and F", "note": "It probably has to squeeze past another atom.", "r²SCAN": 4.89}, {"member": "4 in the cell, or 3.1 per nm²: AlF from atom 64, with 3 bonds to F", "note": "AlF₃ leaves.", "r²SCAN": 8.44}, {"member": "12 in the cell, or 9.4 per nm²: AlF from atom 73, with 4 bonds to F", "note": "AlF₂ leaves. Its own record lists doubts.", "r²SCAN": 10.4}, {"member": "16 in the cell, or 12.6 per nm²: Al from atom 42, with 8 bonds to Al and F", "note": "It probably has to squeeze past another atom.", "r²SCAN": 12.8}, {"member": "24 in the cell, or 18.9 per nm²: AlF from atom 47, with 4 bonds to F", "r²SCAN": 9.95}, {"member": "32 in the cell, or 25.1 per nm²: Al from atom 43, with 8 bonds to Al and F", "note": "It probably has to squeeze past another atom.", "r²SCAN": 16.6}]}, {"quantity": "the frozen removal energy, in eV", "methods_and_checks": ["In VASP, on few k-points. The energy to take the kicked atoms far away with every atom frozen, theirs and the slab's, as single points on the r²SCAN structure. The slab and the free atoms are each neutral, and each the lowest that a few starting spins led to. The other methods start from r²SCAN's electronic states, and only rVV10 has long-range dispersion. Nothing relaxes, so it's more than a desorption energy. It can't be measured."], "members": [{"member": "none: Al from atom 64, with 8 bonds to Al", "r²SCAN": 4.2, "r²SCAN+rVV10": 4.36, "PBEsol": 4.42, "RPBE": 3.66}, {"member": "1 in the cell, or 0.8 per nm²: Al from atom 72, with 9 bonds to Al and F", "r²SCAN": 4.48, "r²SCAN+rVV10": 4.66, "PBEsol": 4.67, "RPBE": 3.75}, {"member": "4 in the cell, or 3.1 per nm²: AlF from atom 64, with 3 bonds to F", "r²SCAN": 5.97, "r²SCAN+rVV10": 6.13, "PBEsol": 5.52, "RPBE": 4.58}, {"member": "12 in the cell, or 9.4 per nm²: AlF from atom 73, with 4 bonds to F", "note": "Its own record lists doubts.", "r²SCAN": 7.38, "r²SCAN+rVV10": 7.57, "PBEsol": 6.77, "RPBE": 5.72}, {"member": "16 in the cell, or 12.6 per nm²: Al from atom 42, with 8 bonds to Al and F", "r²SCAN": 12.72, "r²SCAN+rVV10": 12.9, "PBEsol": 12.16, "RPBE": 10.62}, {"member": "24 in the cell, or 18.9 per nm²: AlF from atom 47, with 4 bonds to F", "r²SCAN": 8.1, "r²SCAN+rVV10": 8.28, "PBEsol": 7.54, "RPBE": 6.44}, {"member": "32 in the cell, or 25.1 per nm²: Al from atom 43, with 8 bonds to Al and F", "r²SCAN": 16.63, "r²SCAN+rVV10": 16.81, "PBEsol": 15.79, "RPBE": 14.3}], "agreement": {"margin": 0.1, "all methods": {"on_each_member's_sign": {"agree": 7, "disagree": 0}, "on_each_pair's_order": {"agree": 20, "disagree": 0, "too_close_to_tell": 1}}, "r²SCAN+rVV10 against r²SCAN": {"on_each_member's_sign": {"agree": 7, "disagree": 0}, "on_each_pair's_order": {"agree": 21, "disagree": 0}, "mean_difference": 0.176, "mean_absolute_difference_as_percent_of_the_mean_size": 2.1, "mean_absolute_difference_in_changes_between_members_as_percent_of_their_mean_size": 0.2}, "PBEsol against r²SCAN": {"on_each_member's_sign": {"agree": 7, "disagree": 0}, "on_each_pair's_order": {"agree": 21, "disagree": 0}, "mean_difference": -0.373, "mean_absolute_difference_as_percent_of_the_mean_size": 5.8, "mean_absolute_difference_in_changes_between_members_as_percent_of_their_mean_size": 8.7}, "RPBE against r²SCAN": {"on_each_member's_sign": {"agree": 7, "disagree": 0}, "on_each_pair's_order": {"agree": 20, "disagree": 0, "too_close_to_tell": 1}, "mean_difference": -1.49, "mean_absolute_difference_as_percent_of_the_mean_size": 17.5, "mean_absolute_difference_in_changes_between_members_as_percent_of_their_mean_size": 15.0}}}]}